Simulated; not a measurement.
{"formula": "La2CuGe6", "space_group": "Amm2", "property": "electric field gradients and quadrupole couplings", "method": {"name": "r²SCAN", "program": "dft", "known_error": "In our tests on 74 crystals, 83 quadrupole couplings of various elements lay typically 10% from the measured ones, and within 25% four times in five, though small ones can be far off."}, "notes": ["The gradients are for atoms at rest. Vzz is the tensor's principal value of largest size. A coupling is the size of eQVzz/h, for the isotope's tabulated quadrupole moment Q (Stone, IAEA, INDC(NDS)-0833, 2021). A site's number counts its element's sites in the structure's order."], "caution": "Some of these results are doubtful; see the notes after them.", "structure": {"cell": {"a": 4.238, "b": 4.113, "c": 22.183}, "sites": [["La", "2a", 0, 0, 0], ["La", "2a", 0, 0, 0.3303], ["Cu", "2b", 0.5, 0, 0.5568], ["Ge", "2a", 0, 0, 0.6127], ["Ge", "2a", 0, 0, 0.7233], ["Ge", "2b", 0.5, 0, 0.1134], ["Ge", "2b", 0.5, 0, 0.2243], ["Ge", "2b", 0.5, 0, 0.4483], ["Ge", "2b", 0.5, 0, 0.8818]], "relaxed_in": "r²SCAN", "starting_structure": "a calculated one from the Materials Project"}, "values": {"sites": {"La1": {"Vzz_1e21_V_per_m2": -3.39, "asymmetry": 0.08, "isotope": "139La", "quadrupole_coupling_size_MHz": 16.9, "highest_NQR_line_MHz": 3.62}, "La2": {"Vzz_1e21_V_per_m2": 4.69, "asymmetry": 0.12, "isotope": "139La", "quadrupole_coupling_size_MHz": 23.3, "highest_NQR_line_MHz": 4.99}, "Cu": {"Vzz_1e21_V_per_m2": -1.26, "asymmetry": 0.54, "Vzz_axis": "along c (towards a neighbouring Ge)", "isotope": "63Cu", "quadrupole_coupling_size_MHz": 6.72, "highest_NQR_line_MHz": 3.52}, "Ge1": {"Vzz_1e21_V_per_m2": -11.5, "asymmetry": 0.31, "isotope": "73Ge", "quadrupole_coupling_size_MHz": 54.4, "highest_NQR_line_MHz": 8.99}, "Ge2": {"Vzz_1e21_V_per_m2": -9.6, "asymmetry": 0.76, "isotope": "73Ge", "quadrupole_coupling_size_MHz": 45.5, "highest_NQR_line_MHz": 7.22}, "Ge3": {"Vzz_1e21_V_per_m2": -10.8, "asymmetry": 0.85, "isotope": "73Ge", "quadrupole_coupling_size_MHz": 51.4, "highest_NQR_line_MHz": 8.04}, "Ge4": {"Vzz_1e21_V_per_m2": -9.69, "asymmetry": 0.71, "isotope": "73Ge", "quadrupole_coupling_size_MHz": 45.9, "highest_NQR_line_MHz": 7.33}, "Ge5": {"Vzz_1e21_V_per_m2": -6.9, "asymmetry": 0.85, "isotope": "73Ge", "quadrupole_coupling_size_MHz": 32.7, "highest_NQR_line_MHz": 5.11}, "Ge6": {"Vzz_1e21_V_per_m2": -10.4, "asymmetry": 0.55, "isotope": "73Ge", "quadrupole_coupling_size_MHz": 49.5, "highest_NQR_line_MHz": 8.04}}}, "ground_state": {"method": "r²SCAN", "program": "dft", "energy_above_hull_meV_per_atom": 68, "magnetic_order": "none"}, "notes_on_the_results": {"notes": ["By Löwdin's projections, Cu's d orbitals hold 9.67 electrons, and dxy + dx²−y² − (dxz + dyz)/2 − dz² is −0.03, with z along the axis of Vzz. These counts move charge from anions to cations, so they compare only between sites with like neighbours, and to about 0.03 electron. A positive imbalance makes Vzz more positive, but uneven p orbitals, which aren't counted, often outweigh it.", "At La1, La2, Ge1, Ge2, Ge3, Ge4, Ge5 and Ge6, a coarser mesh of k-points may change the gradient by up to a quarter, or by 0.04 × 10²¹ V/m² where it is small.", "Where the asymmetry is near 1, Vzz's sign and axis say little."]}, "run_times": {"this_property": ["r²SCAN single point with electric field gradients, 2 runs (9 atoms): 27 s (1,296 k-points) and 35 s (2,080 k-points) on 16 vCPUs (AMD EPYC).", "r²SCAN single point (9 atoms, 480 k-points): 63 s on 4 vCPUs (AMD EPYC).", "Together these used 21 vCPU-minutes."]}}